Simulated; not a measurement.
{"formula": "CaHfCu10", "space_group": "Pmmm", "property": "orbital make-up of the electronic states", "method": {"name": "r²SCAN, with Löwdin's projections of the states", "program": "our DFT code", "known_error": "In our tests on 61 crystals, our DFT code and VASP agreed within 0.05 eV on a centre and 1 point on a share nine times in ten, but another choice of orbitals often changes a share by 10 to 60% of itself, and typically moves a centre by 0.1 eV, or by 0.3 for an early metal's d and 0.7 for a metal's p."}, "notes": ["Our DFT code projects the states on free atoms' orbitals, made orthogonal by Löwdin's method, and our own script averages over energy, so counts and shares are approximate.", "A shell's centre is the mean energy of the middle 80% of its filled states, over all its element's atoms, and its marks are the means around their 10% and 90% points. Its count includes its share of the bonds, so a formally empty shell has one too.", "Energies are from the Fermi level, and states are counted down to −12 eV, or −17 for Hf 5d. A shell may have gaps between its marks, so its centre is a mean and needn't be a level. Weight in a distant band can pull a mark far out, and the centre too.", "Densities of states are of both spins, and are converged to about 5%, except beside narrow peaks and in dips. Those at the Fermi level are averaged over about 0.1 eV, so beside a steep edge they take in its tail.", "The empty d shell of Ca is projected on for the shares, and not for the counts.", "The d shell of Ca is wide enough to take in part of the neighbours' states, so its weight at the Fermi level can be too high.", "These states are calculated without spin–orbit coupling, which would split Hf 5d."], "caution": "Some of these results are doubtful; see the notes after them.", "structure": {"cell": {"a": 4.014, "b": 4.93, "c": 8.537}, "sites": [["Ca", "1a", 0, 0, 0], ["Hf", "1g", 0, 0.5, 0.5], ["Cu", "1d", 0.5, 0, 0.5], ["Cu", "1f", 0.5, 0.5, 0], ["Cu", "2q", 0, 0, 0.3408], ["Cu", "2r", 0, 0.5, 0.1757], ["Cu", "4v", 0.5, 0.2575, 0.2615]], "relaxed_in": "r²SCAN", "starting_structure": "a calculated one from the Alexandria database"}, "values": {"filled_shells": {"Hf 5d": {"electrons_per_atom": 3.1, "centre_eV": -2.69, "lower_mark_eV": -5.6, "upper_mark_eV": -0.2}, "Cu 3d": {"electrons_per_atom": 9.8, "centre_eV": -3.23, "lower_mark_eV": -4.6, "upper_mark_eV": -2.1}}, "states_at_the_fermi_level_per_eV_per_atom": 0.53, "mean_states_per_eV_per_atom_in_ranges_from_the_fermi_level": {"−1.5 to 0 eV": 0.39, "−0.3 to 0 eV": 0.5, "0 to 0.3 eV": 0.49, "0 to 1.5 eV": 0.46}, "shares_at_the_fermi_level_percent": {"Hf 5d": 26, "Cu 3d": 25, "Ca 3d": 6, "the rest": 43}, "states_at_the_fermi_level_per_eV_per_atom_of_its_element": {"Ca 3d": 0.4, "Hf 5d": 1.67, "Cu 3d": 0.16}}, "ground_state": {"method": "r²SCAN", "program": "our DFT code", "energy_above_hull_meV_per_atom": 57, "magnetic_order": "none"}, "notes_on_the_results": {"notes": ["Within 1.5 eV of the Fermi level the density of states, per eV and atom and averaged over about 0.1 eV, is highest (0.54) at +0.55 eV. Within 1.5 eV of the Fermi level it is lowest (0.28) at −1.00 eV.", "The rest of the states lies in shells that aren't named, such as most elements' outer s, or in no orbital, as between the atoms. At the Fermi level it is so large that the named shells are a poor description. Most metals' empty p shells aren't projected on, so their neighbours' counts and shares take in part of that weight."]}, "run_times": {"this_property": ["Our DFT code, r²SCAN single point with density of states, 2 runs (12 atoms, 252 k-points, 1,664-point k-mesh for the density of states): 38 to 49 s each on 16 vCPUs (Intel Xeon).", "Of these, the runs added for the analysis of the shells (methods run: r²SCAN) used 10 vCPU-minutes.", "Of these, the runs added for the analysis of the Fermi level (methods run: r²SCAN) used 13 vCPU-minutes.", "A calculation may also rest on runs that weren't added for it."]}}